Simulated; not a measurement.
{"formula": "CsAuP", "space_group": "Cmce", "property": "Bader charges", "method": {"name": "r²SCAN+rVV10, with Bader's analysis of the density", "program": "our DFT code", "known_error": "In our tests on over 100 crystals, our DFT code's and VASP's mean charges of an element differed by 0.01 e in the median, and by about 0.3 e at most, in perchlorates, where our DFT code's match a calculation with all the electrons."}, "notes": ["A Bader charge is not an oxidation state: in a salt it's usually smaller, and in an alloy it also counts how the atoms share the space.", "Our own script averages the atoms' charges, and gives any maximum of the density on a bond between two like atoms of a non-metal or metalloid to those atoms.", "The values leave out spin–orbit coupling."], "caution": "The crystal's structure or ground state is in some doubt; see the notes after the results.", "structure": {"cell": {"a": 6.782, "b": 12.759, "c": 8.342}, "sites": [["Cs", "8f", 0, 0.15, 0.1212], ["Au", "8e", 0.25, 0.4169, 0.25], ["P", "8f", 0, 0.0823, 0.5493]], "relaxed_in": "r²SCAN+rVV10", "starting_structure": "a calculated one from the Alexandria database"}, "values": {"mean_charges_e": {"Cs": 0.76, "Au": -0.38, "P": -0.38}, "mean_basin_volumes_Å3": {"Cs": 35.5, "Au": 30.2, "P": 24.5}}, "ground_state": {"method": "r²SCAN+rVV10", "program": "our DFT code", "energy_above_hull_meV_per_atom": 0, "magnetic_order": "none"}, "notes_on_the_results": {"notes": ["The remaining notes are on the crystal's structure and ground state.", "At its size, the gap in r²SCAN+rVV10 is typically 20 to 40% too narrow, by our tests, and can be under half the real one."]}, "run_times": {"this_property": ["Our DFT code, r²SCAN+rVV10 single point with Bader charges (12 atoms, 135 k-points): 34 s on 4 vCPUs (Intel Xeon)."]}}